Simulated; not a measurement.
{"formula": "MnRhGeO6", "space_group": "P4_2nm", "property": "electric field gradients and quadrupole couplings", "method": {"name": "r²SCAN+U (U = 1.7 eV on Mn)", "program": "dft", "known_error": "In our tests on 74 crystals, none a known magnet or with a U, 83 quadrupole couplings lay typically 10% from the measured ones, but small ones can be far off, and in four salts with nearly degenerate d orbitals Fe's Mössbauer splittings were mostly 1.6 to 3 times too large."}, "notes": ["The gradients are for atoms at rest. Vzz is the tensor's principal value of largest size. A coupling is the size of eQVzz/h, for the isotope's tabulated quadrupole moment Q (Stone, IAEA, INDC(NDS)-0833, 2021). A site's number counts its element's sites in the structure's order.", "The gradients are those of the magnetic state, whose order, uneven filling of the orbitals or slight distortion can give a site a gradient or an asymmetry that the structure's symmetry forbids. Where it makes a site's atoms differ, the largest is given. An NQR line leaves out the hyperfine field of that order, which would split it.", "The remaining notes are on the crystal's structure and ground state.", "r²SCAN+U can choose the wrong magnetic order, or give one to a crystal that really has none."], "caution": "Some of these results are doubtful; see the notes after them.", "values": {"sites": {"Mn": {"Vzz_1e21_V_per_m2": 1.48, "asymmetry": 0.6, "Vzz_axis": "at right angles to c", "isotope": "55Mn", "quadrupole_coupling_size_MHz": 11.8, "highest_NQR_line_MHz": 3.34}, "Rh": {"Vzz_1e21_V_per_m2": -13.9, "asymmetry": 0.17}, "Ge": {"Vzz_1e21_V_per_m2": -2.24, "asymmetry": 0.91, "isotope": "73Ge", "quadrupole_coupling_size_MHz": 10.6, "highest_NQR_line_MHz": 1.65}, "O1": {"Vzz_1e21_V_per_m2": -10.1, "asymmetry": 0.32, "isotope": "17O", "quadrupole_coupling_size_MHz": 6.22, "highest_NQR_line_MHz": 1.83}, "O2": {"Vzz_1e21_V_per_m2": -12.6, "asymmetry": 0.13, "isotope": "17O", "quadrupole_coupling_size_MHz": 7.79, "highest_NQR_line_MHz": 2.33}, "O3": {"Vzz_1e21_V_per_m2": -11.9, "asymmetry": 0.25, "isotope": "17O", "quadrupole_coupling_size_MHz": 7.36, "highest_NQR_line_MHz": 2.18}}}, "structure": {"cell": {"a": 4.432, "c": 8.874}, "sites": [["Mn", "2a", 0, 0, 0], ["Rh", "2a", 0, 0, 0.3325], ["Ge", "2a", 0, 0, 0.6649], ["O", "4c", 0.1894, 0.1894, 0.8312], ["O", "4c", 0.1971, 0.1971, 0.5055], ["O", "4c", 0.199, 0.199, 0.1593]], "relaxed_in": "r²SCAN+U (U = 1.7 eV on Mn)", "starting_structure": "a calculated one from the Alexandria database"}, "ground_state": {"method": "r²SCAN+U", "program": "dft", "energy_above_hull_meV_per_atom": 37, "magnetic_order": "ferrimagnetic"}, "notes_on_the_results": {"notes": ["By Löwdin's projections, Mn's d orbitals hold 4.94 electrons, and dxy + dx²−y² − (dxz + dyz)/2 − dz² is 0.00, with z along the axis of Vzz. These counts move charge from anions to cations, so they compare only between sites with like neighbours, and to about 0.03 electron. A positive imbalance makes Vzz more positive, but uneven p orbitals, which aren't counted, often outweigh it.", "Where the asymmetry is near 1, Vzz's sign and axis say little.", "The remaining notes are on the crystal's structure and ground state.", "The electrons with a U may settle in several states, and this is the lowest that a search found in this cell.", "The crystal has moments on Rh, which has no U, and in our tests on such compounds so narrow a gap in r²SCAN+U was typically a seventh of HSE06's.", "The ground state leaves out spin–orbit coupling, which is strong on Rh, and can change or remove the moments, and with them the order and any gap."]}, "run_times": {"this_property": ["r²SCAN+U single point with electric field gradients (18 atoms, 288 k-points, spin-polarised): 39 s on 16 vCPUs (AMD EPYC).", "r²SCAN+U single point (18 atoms, 288 k-points, spin-polarised): 46 s on 16 vCPUs (AMD EPYC).", "Together these used 23 vCPU-minutes."]}}